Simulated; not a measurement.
{"formula": "Np(HPO3)2", "space_group": "P-3m1", "property": "Mössbauer parameters", "of": {"nucleus": "237Np"}, "method": {"name": "r²SCAN+rVV10", "program": "dft", "known_error": "In our tests its isomer shifts missed 6 measured ones by 6 mm/s on average, of a range of 92."}, "notes": ["The parameters are for atoms at rest. They are calculated with harder PAW data than usual. Velocities are for the γ ray of 59.54 keV. The coupling is eQVzz, for the ground level's tabulated quadrupole moment Q of +3886 mb (Stone, IAEA, INDC(NDS)-0833, 2021).", "The isomer shift is against NpAl₂, from the density at the nucleus by a straight line that is fitted to the measured shifts of 6 sites. So few sites, of which only one is in a metal, make the known error itself unsure. The one of Np(VI) was missed by 16 mm/s when it was left out of the fit. We haven't compared this nucleus's calculated couplings with measured ones.", "Spin–orbit coupling is left out, which can move the gradients at and beside Np. In our tests it moved some heavy elements' by next to nothing, and Bi's in Bi₂Se₃ by over half.", "The gradients are those of the magnetic state, whose order, uneven filling of the orbitals or slight distortion can give a site a gradient or an asymmetry that the structure's symmetry forbids.", "The remaining notes are on the crystal's structure and ground state.", "A partly filled 5f shell has several states in r²SCAN, and a calculation can end in one that is up to 0.1 eV per atom above the lowest, with another gap and another ranking of the magnetic orders.", "The ground state's moments on neptunium are the spins alone, without the orbital moments that spin–orbit coupling brings. The real moments on neptunium, and their order, may be quite different, or they may vanish.", "r²SCAN puts the filled 5f levels of neptunium too high and the empty ones too low, so the real gap may be much wider than r²SCAN's, as it was by 1.5 to 2 eV in our tests of three dioxides.", "r²SCAN+rVV10 can choose the wrong magnetic order, or give one to a crystal that really has none."], "caution": "The crystal's structure or ground state is in some doubt; see the notes after the results.", "structure": {"cell": {"a": 5.715, "c": 5.236}, "sites": [["Np", "1a", 0, 0, 0], ["H", "2d", "1/3", "2/3", 0.5902], ["P", "2d", "1/3", "2/3", 0.3232], ["O", "6i", 0.1859, 0.8141, 0.2386]], "relaxed_in": "r²SCAN+rVV10", "starting_structure": "a calculated one, made by putting other elements into a structure from the Materials Project or the Crystallography Open Database and relaxing it with the learned potential PET-OMat"}, "values": {"sites": {"Np": {"isomer_shift_mm_per_s": -8, "quadrupole_coupling_mm_per_s": null}}}, "ground_state": {"method": "r²SCAN+rVV10", "program": "dft", "energy_above_hull_meV_per_atom": null, "magnetic_order": "ferromagnetic", "kind_of_order_is_decided_in_this_method": false}, "notes_on_the_results": {"notes": ["At Np the calculation gives a quadrupole coupling eQVzz of +29.71 mm/s, from Vzz = +15.2 along c and η = 0.00, with Vzz in 10²¹ V/m².", "No quadrupole coupling is given as a value, since the f shell may be partly filled, and this calculation can't be relied on for which of its orbitals are filled.", "No hyperfine field is given, since at Np it usually comes mostly from the 5f electrons' orbital moment, which needs spin–orbit coupling.", "The remaining notes are on the crystal's structure and ground state.", "The magnetic order is undecided, since the lowest states are too close to rank with confidence.", "The crystal's relaxation moved far from the starting structure.", "The gap can differ in other magnetic orders that lie close in energy.", "The f electrons can settle in several states here, and a plain start needn't reach the lowest. So after a first relaxation and search of the magnetic orders, the DFT code searched for it, on coarse settings and with no symmetry imposed. The r²SCAN+rVV10 structure and order were then found again, starting from that search's orbitals, which have less symmetry than the structure that is given, as the final ones may. A lower state may still exist, as in a larger cell. The crystal isn't compared with competing phases, since their orbitals weren't searched in that way. The ground state wasn't run with spin–orbit coupling."]}, "run_times": {"this_property": ["r²SCAN+rVV10 single point with electric field gradients (11 atoms, 256 k-points, spin-polarised, 800 eV cutoff): 8.6 min on 4 vCPUs (Intel Xeon)."]}}